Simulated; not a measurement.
{"formula": "Y3TaO7", "space_group": "P-1", "property": "Seebeck coefficient against doping and temperature", "of": {"carriers": "electrons"}, "method": {"name": "Boltzmann equation at a constant relaxation time, on r²SCAN's bands with spin–orbit coupling", "program": "The DFT code and BoltzTraP2 26.3.1", "known_error": "In our only tests with gaps over 1 eV in r²SCAN, on three oxides and TiCoSb, whose gaps reach 2.2 eV, it fell short of all 14 measured coefficients, typically by a third."}, "notes": ["BoltzTraP2 interpolated the bands from 304 k-points that symmetry leaves distinct, and misses further points near the edges by about 1 meV.", "Each mass is that of one parabolic band with as many electrons and the same conductivity or Seebeck coefficient.", "While one sign of carrier conducts, the coefficient depends on how the relaxation time changes with energy, and not on its length. The second set of values has scattering in proportion to the density of states, which in doped crystals missed measurements by more, nearly always falling short, and sometimes had the wrong sign.", "The highest power factor is sought among the dopings of 10¹⁷ to 10²¹ per cm³ that give the coefficient the carriers' own sign, and leave the Fermi level within 0.5 eV of the gap.", "Doping only moves the Fermi level in the static crystal's bands, which is crude at 10²¹ per cm³. Phonon drag and polarons are left out, and whether the crystal can be so doped or so heated isn't calculated.", "The remaining notes are on the crystal's structure and ground state.", "In a wide-gap oxide of Ti, V, Nb, Ta, Mo or W, the gap in r²SCAN is typically 0 to 15% below the measured edge of absorption, by our tests."], "caution": "Some of these results are doubtful; see the notes after them.", "structure": {"cell": {"a": 6.335, "b": 6.447, "c": 7.539, "alpha": 73.19, "beta": 89.79, "gamma": 82.39}, "sites": [["Y", "2i", 0.2633, 0.4634, 0.3838], ["Y", "2i", 0.2643, 0.4576, 0.8904], ["Y", "2i", 0.4555, 0.9927, 0.75], ["Ta", "1a", 0, 0, 0], ["Ta", "1b", 0, 0, 0.5], ["O", "2i", 0.0751, 0.6689, 0.1045], ["O", "2i", 0.079, 0.6768, 0.5542], ["O", "2i", 0.0863, 0.9599, 0.7607], ["O", "2i", 0.2906, 0.068, 0.0174], ["O", "2i", 0.2911, 0.0704, 0.4492], ["O", "2i", 0.443, 0.3474, 0.6647], ["O", "2i", 0.4602, 0.3612, 0.1595]], "relaxed_in": "r²SCAN", "starting_structure": "a guess, made by putting other elements into another crystal's structure, and relaxing or resizing it with learned potentials"}, "values": {"net_doping_per_cm3": [1e+18, 1e+19, 1e+20, 1e+21], "seebeck_coefficient_microvolt_per_K": {"300 K": [-648, -450, -252, -76], "600 K": [-713, -515, -317, -126], "900 K": [-749, -550, -352, -157]}, "seebeck_coefficient_with_scattering_by_density_of_states_microvolt_per_K": {"300 K": [-629, -431, -234, -55], "600 K": [-692, -494, -296, -107], "900 K": [-727, -529, -331, -136]}, "seebeck_coefficient_by_axis_microvolt_per_K": {"best conducting": {"300 K": [-653, -455, -257, -83], "600 K": [-722, -523, -326, -134], "900 K": [-757, -559, -360, -164]}, "second": {"300 K": [-634, -436, -237, -45], "600 K": [-681, -483, -284, -82], "900 K": [-710, -511, -312, -112]}, "third": {"300 K": [-656, -458, -269, -111], "600 K": [-749, -551, -354, -161], "900 K": [-794, -595, -397, -202]}}, "conductivity_over_relaxation_time_1e18_per_ohm_m_s": {"300 K": [0.014, 0.14, 1.3, 12], "600 K": [0.012, 0.12, 1.2, 11], "900 K": [0.011, 0.11, 1.1, 9.7]}, "conductivity_over_relaxation_time_by_axis_1e18_per_ohm_m_s": {"best conducting": {"300 K": [0.03, 0.3, 3.0, 28], "600 K": [0.028, 0.28, 2.8, 27], "900 K": [0.026, 0.26, 2.6, 24]}, "second": {"300 K": [0.01, 0.1, 1.0, 7.3], "600 K": [0.0077, 0.077, 0.75, 5.5], "900 K": [0.0058, 0.058, 0.56, 4.3]}, "third": {"300 K": [0.00029, 0.0029, 0.028, 0.35], "600 K": [0.00032, 0.0032, 0.032, 0.35], "900 K": [0.00034, 0.0034, 0.034, 0.36]}}, "fermi_level_above_the_conduction_band_bottom_eV": {"300 K": [-0.14, -0.08, -0.02, 0.09], "600 K": [-0.33, -0.21, -0.08, 0.08], "900 K": [-0.53, -0.35, -0.17, 0.05]}, "conductivity_mass_in_electron_masses": {"300 K": [2.1, 2.1, 2.1, 2.4], "600 K": [2.3, 2.3, 2.4, 2.6], "900 K": [2.6, 2.6, 2.7, 2.9]}, "seebeck_mass_in_electron_masses": {"300 K": [3.3, 3.3, 3.2, 2.6], "600 K": [2.7, 2.7, 2.7, 2.4], "900 K": [2.4, 2.4, 2.4, 2.2]}, "highest_power_factor_over_relaxation_time_1e10_W_per_m_K2_s": {"300 K": 10, "600 K": 19, "900 K": 24}, "doping_at_that_power_factor_per_cm3": {"300 K": 3e+20, "600 K": 5e+20, "900 K": 7e+20}, "seebeck_coefficient_at_that_power_factor_microvolt_per_K": {"300 K": -169, "600 K": -175, "900 K": -182}, "gap_of_these_bands_eV": 4.09}, "ground_state": {"method": "r²SCAN", "program": "dft", "energy_above_hull_meV_per_atom": 0, "magnetic_order": "none"}, "notes_on_the_results": {"notes": ["The bands have a gap of 4.09 eV, against a gap of 4.14 eV without spin–orbit coupling.", "Within 0.3 eV of their bottom, the conduction bands have minima at Γ (one valley) and at Γ (one valley, 0.26 eV higher).", "The values without an axis are for grains of all orientations side by side. In so low a symmetry the axes are the conductivity's principal ones, which are found anew at each doping and temperature. It can conduct under 5% as well along the third as it does at best, so the coefficient there is of little use."]}, "run_times": {"this_property": ["r²SCAN+SOC single point with band energies, 3 runs (22 atoms, 36 k-points): from 43 s (bands at 74 k-points) to 47 s (bands at 129 k-points) on 16 vCPUs (AMD EPYC), summing to 2.3 min.", "BoltzTraP2, band interpolation and Boltzmann transport (22 atoms, 19 bands, 304 irreducible k-points): 5 s on 4 vCPUs (Intel Xeon).", "BoltzTraP2, band interpolation and search for valleys (22 atoms, 19 bands, 304 irreducible k-points): 3 s on 4 vCPUs (Intel Xeon).", "Together these used 37 vCPU-minutes."]}}